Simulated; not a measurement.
{"formula": "TlCdClF2", "space_group": "P4mm", "property": "refractive index and optical absorption", "method": {"name": "r²SCAN+rVV10 by independent particles, moved to HSE06's gap, without excitons, local fields, phonons or spin–orbit coupling", "program": "dft", "known_error": "In our tests on 54 crystals with direct gaps over 1.2 eV, it missed the refractive index measured below the gap by 3% on average, while Abbe numbers were about a quarter too high, and absorption near the edge was often only half the measured."}, "notes": ["If p, d or f levels of Tl form a band edge, spin–orbit coupling mixes them, which can shrink the spread between polarisations.", "The onsets share the error of HSE06's gap. In our tests on 150 semiconductors to which it gave 1 to 4 eV, HSE06 missed the measured gap by 0.3 eV on average, and was up to about 1 eV too narrow in ionic ones.", "In our tests on five halides of Tl or Pb, HSE06's gap with the coupling was 0.4 to 1.0 eV narrower than the measured one.", "The remaining notes are on the crystal's structure and ground state.", "Without spin–orbit coupling, the gap in r²SCAN+rVV10 of a halide of Tl or Pb is typically about 10% too narrow."], "caution": "Some of these results are doubtful; see the notes after them.", "values": {"refractive_index_at_long_wavelengths": 1.85, "electronic_permittivity": 3.43, "refractive_index_at_589_nm": 1.89, "refractive_index_at_589_nm_by_polarisation": {"across c": 1.9, "along c": 1.88}, "birefringence_at_long_wavelengths": 0.019, "birefringence_at_589_nm": 0.024, "abbe_number": 28, "onset_of_direct_absorption_at_1_per_μm_eV": 4.56, "onset_above_band_gap_eV": 0.9, "onset_of_direct_absorption_at_10_per_μm_eV": 5.04, "direct_absorption_at_589_nm_per_μm": 0, "efficiency_of_an_ideal_solar_cell_0.5_μm_thick_by_direct_absorption_percent": 0.0}, "structure": {"cell": {"a": 4.414, "c": 5.308}, "sites": [["Tl", "1a", 0, 0, 0], ["Cd", "1b", 0.5, 0.5, 0.3839], ["Cl", "1b", 0.5, 0.5, 0.8614], ["F", "2c", 0.5, 0, 0.3306]], "relaxed_in": "r²SCAN+rVV10", "starting_structure": "a calculated one, made by putting other elements into a structure from the Materials Project or the Crystallography Open Database and relaxing it with the learned potential PET-OMat"}, "ground_state": {"method": "r²SCAN+rVV10", "program": "dft", "energy_above_hull_meV_per_atom": 62, "magnetic_order": "none"}, "notes_on_the_results": {"notes": ["Every transition is moved up by 0.63 eV, which makes the least direct gap 4.54 eV, as in HSE06. The band gap in HSE06 is 3.66 eV, and without phonons nothing is absorbed between the two.", "The transition across r²SCAN+rVV10's least direct gap, at X, is allowed: its Kane energy 2|p|²/m is 2.07 eV, as a mean over polarisations (3.1 across c and 0.00 along c).", "Some polarisation reaches 1 per μm at 4.55 eV, and at 5.02 eV all of them do, a spread of 0.48 eV. By axis, it is first reached at 4.55 eV across c and 5.02 eV along c.", "Up to 12 eV, the mean ε₂, smoothed by 0.1 eV, has peaks of 2.4 at 5.4 eV, 5.6 at 7.4 eV and 2.9 at 10.5 eV.", "Spin–orbit coupling, which is left out, narrows the least direct gap by 0.14 eV, and may move the onsets by as much.", "The remaining notes are on the crystal's structure and ground state.", "The crystal's relaxation began in space group Cm with 5 atoms in the primitive cell, and ended within 0.03 Å of the higher symmetry of space group P4mm.", "The crystal's strongest bonds, judged by their lengths, formed layers before its relaxation, and now form a three-dimensional network."]}, "run_times": {"this_property": ["HSE06 single point with band energies (5 atoms, 100 k-points, bands at 2 k-points): 10 s on 16 vCPUs (AMD EPYC).", "r²SCAN+rVV10 single point with independent-particle optics (5 atoms, 150 k-points, 75-point k-mesh for the optics, 48 bands, k·p interpolation between the k-points): 20 s on 4 vCPUs (AMD EPYC).", "r²SCAN+rVV10 single point with independent-particle optics (5 atoms, 150 k-points, 1 k-point for the optics, 12 empty bands): 12 s on 4 vCPUs (AMD EPYC).", "Together these used 4.8 vCPU-minutes."]}}